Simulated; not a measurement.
{"formula": "Ti5Nb2Mo4", "space_group": "P-1", "property": "electric field gradients and quadrupole couplings", "method": {"name": "r²SCAN", "program": "dft", "known_error": "In our tests on 74 crystals, 83 quadrupole couplings of various elements lay typically 10% from the measured ones, and within 25% four times in five, though small ones can be far off."}, "notes": ["The gradients are for atoms at rest. Vzz is the tensor's principal value of largest size. A coupling is the size of eQVzz/h, for the isotope's tabulated quadrupole moment Q (Stone, IAEA, INDC(NDS)-0833, 2021). A site's number counts its element's sites in the structure's order."], "caution": "Some of these results are doubtful; see the notes after them.", "structure": {"cell": {"a": 2.86, "b": 6.76, "c": 9.522, "alpha": 93.28, "beta": 93.94, "gamma": 96.87}, "sites": [["Ti", "1a", 0, 0, 0], ["Ti", "2i", 0.0929, 0.8016, 0.4559], ["Ti", "2i", 0.4379, 0.1132, 0.2744], ["Nb", "2i", 0.3856, 0.2762, 0.8171], ["Mo", "2i", 0.1817, 0.6325, 0.913], ["Mo", "2i", 0.2712, 0.4564, 0.3615]], "relaxed_in": "r²SCAN", "starting_structure": "a calculated one from the Alexandria database"}, "values": {"sites": {"Ti1": {"Vzz_1e21_V_per_m2": -1.72, "asymmetry": 0.42, "isotope": "49Ti", "quadrupole_coupling_size_MHz": 10.3, "highest_NQR_line_MHz": 2.16}, "Ti2": {"Vzz_1e21_V_per_m2": -0.8, "asymmetry": 0.83, "isotope": "49Ti", "quadrupole_coupling_size_MHz": 4.75, "highest_NQR_line_MHz": 0.943}, "Ti3": {"Vzz_1e21_V_per_m2": 0.82, "asymmetry": 0.67, "isotope": "49Ti", "quadrupole_coupling_size_MHz": 4.91, "highest_NQR_line_MHz": 1.0}, "Nb": {"Vzz_1e21_V_per_m2": -2.14, "asymmetry": 0.62, "Vzz_axis": "at 87° to its shortest bond (to Mo)", "isotope": "93Nb", "quadrupole_coupling_size_MHz": 16.5, "highest_NQR_line_MHz": 2.67}, "Mo1": {"Vzz_1e21_V_per_m2": 4.35, "asymmetry": 0.93, "isotope": "95Mo", "quadrupole_coupling_size_MHz": 2.31, "highest_NQR_line_MHz": 0.619}, "Mo2": {"Vzz_1e21_V_per_m2": 11.2, "asymmetry": 0.67, "isotope": "95Mo", "quadrupole_coupling_size_MHz": 5.95, "highest_NQR_line_MHz": 1.66}}}, "ground_state": {"method": "r²SCAN", "program": "dft", "energy_above_hull_meV_per_atom": 78, "magnetic_order": "none"}, "notes_on_the_results": {"notes": ["By Löwdin's projections, Nb's d orbitals hold 4.46 electrons, and dxy + dx²−y² − (dxz + dyz)/2 − dz² is +0.02, with z along the axis of Vzz. These counts move charge from anions to cations, so they compare only between sites with like neighbours, and to about 0.03 electron. A positive imbalance makes Vzz more positive, but uneven p orbitals, which aren't counted, often outweigh it.", "At Ti1, Ti2, Ti3, Mo1 and Mo2, a coarser mesh of k-points may change the gradient by up to a quarter, or by 0.04 × 10²¹ V/m² where it is small.", "Where the asymmetry is near 1, Vzz's sign and axis say little."]}, "run_times": {"this_property": ["r²SCAN single point with electric field gradients, 2 runs (11 atoms): 19 s (544 k-points) and 36 s (1,190 k-points) on 16 vCPUs (AMD EPYC).", "r²SCAN single point (11 atoms, 544 k-points): 38 s on 16 vCPUs (Intel Xeon).", "Together these used 25 vCPU-minutes."]}}